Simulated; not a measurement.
{"formula": "Co2PdGe2", "space_group": "P4/mbm", "property": "magnetocrystalline anisotropy and orbital moments", "method": {"name": "r²SCAN with spin–orbit coupling, in the projected form, by second variation, summed by tetrahedra, without the spins' canting", "program": "dft", "known_error": "On 20 ferromagnetic metals in our tests, given their measured structures and orders, it had the measured easy direction for 16 and the anisotropy constant within a factor of two for 10, but another order can reverse its sign. r²SCAN has no unique form for spins that can tilt. On 60 random magnets with small cells, in the DFT code but with smearing, older PAW data and coarser k-meshes, the spin–orbit part in its multicollinear form, which we trust less, differed from the projected form's by a median of 21%, and had the other sign for 6."}, "notes": ["The anisotropy is for 0 K, and includes the dipolar energy. We haven't tested the orbital moments against measurements.", "The remaining notes are on the crystal's structure and ground state.", "r²SCAN puts the magnetic metals Cr, Fe and Co too low in energy beside many of their compounds, so one that has been made can seem unstable, most of all where that element is among its competing phases.", "r²SCAN can give a metal moments that are too large, or that the real one lacks, and can choose the wrong order."], "values": {"anisotropy_constant_MJ_per_m3": 0.11, "anisotropy_energy_meV_per_magnetic_atom": 0.021, "easy_axis": "c", "direction_is_clear_of_the_k_point_error": true, "orbital_moments_μB": {"spins along c": {"Co": 0.026}, "spins along a": {"Co": 0.024}}}, "structure": {"cell": {"a": 6.799, "c": 2.756}, "sites": [["Co", "4g", 0.1401, 0.6401, 0], ["Pd", "2b", 0, 0, 0.5], ["Ge", "4h", 0.3458, 0.8458, 0.5]], "relaxed_in": "r²SCAN", "starting_structure": "a calculated one from the Alexandria database"}, "ground_state": {"method": "r²SCAN", "program": "dft", "energy_above_hull_meV_per_atom": 141, "magnetic_order": "antiferromagnetic"}, "notes_on_the_results": {"notes": ["In the calculated order, spins are parallel out to 2.76 Å, and opposed in all of the Co–Co pairs at 3.71 Å and in none at 3.85 Å. The real crystal's pattern can be another.", "Spin–orbit coupling is added to the collinear state by second variation. In r²SCAN the spin moments within atomic spheres are Co ±0.63 μB.", "The easy axis is c. Spins at right angles to it, along a, cost 0.0209 meV per magnetic atom more, so K = 0.105 MJ/m³, to within about 0.034 from the k-points and how they are summed.", "In meV per magnetic atom, the energy along a less that along c is made of +0.0219 from spin–orbit coupling in second variation with smearing, −0.0038 from removing the smearing and +0.0029 from the dipolar fields between the atoms (without a sample's shape). Half the change in each element's spin–orbit energy is Co +0.0347, Pd −0.0064, Ge −0.0067. That splits what two elements cause together equally between them, and would add up to the first part if second order were exact.", "Orbital moments are means over a site's atoms, projected on orthogonalised (Löwdin) atomic orbitals, in second variation, and positive where parallel to the atom's spin.", "The dipolar part is summed over the spin density of the run without spin–orbit coupling. It leaves out each atom's field on itself, taking an atom to be all the points that lie nearest to it. With touching spheres as the atoms, it would be +0.0028 meV per magnetic atom, in place of +0.0029.", "In its projected form, r²SCAN sees the spin density only along the direction that is being tested, so a tilt of the spins away from that direction has no exchange field. Symmetry lets the spins cant when they lie along some of these directions. The projected form leaves out the energy of that canting, which can exceed the whole anisotropy, and reverse its sign.", "The finest k-mesh has 2,592 points. The directions' energies are summed on it by tetrahedra, which have no smearing but converge more slowly with the k-mesh. The density, the spin and orbital moments and the elements' shares have a Gaussian smearing of 0.1 eV. The PAW data and the cutoff, of 561 eV, are the defaults of the DFT code."]}, "run_times": {"this_property": ["r²SCAN single point (10 atoms, 324 k-points, spin-polarised): 49 s on 4 vCPUs (Intel Xeon).", "NumPy and SciPy, dipolar sum over the spin density: 9 s on 4 vCPUs (Intel Xeon).", "r²SCAN single point with force-theorem magnetic anisotropy, continued from the converged state (10 atoms, 324 k-points, 2,592-point k-mesh for the non-self-consistent bands, spin-polarised): 8.4 min on 4 vCPUs (Intel Xeon).", "Together these used 37 vCPU-minutes."]}}